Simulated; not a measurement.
{"formula": "RbFeIrAs2", "space_group": "I-4m2", "property": "magnetic ground state among collinear orders", "method": {"name": "r²SCAN", "program": "dft", "known_error": "On metals of V to Ni other than oxides and halides in our tests, it told rightly whether a magnet has a net moment or is an antiferromagnet in 82 of 96, made strong magnets' net moments 14% too large on average, and gave moments to 13 of 22 that have no magnetic order. Its competing phases and elements may have used any of our builds. Put on one zero, their energies agreed within 0.13 meV per atom in nine of ten, but about one magnetic run in fifty ended in another state."}, "notes": ["The moments are spins alone, and a site's is that within a sphere whose radius is about 0.4 of its atom's shortest bond.", "The values with spin–orbit coupling rest on a further run, with no atom moved and the spins started along c. All the others leave it out.", "r²SCAN puts the magnetic metals Cr, Fe and Co too low in energy beside many of their compounds, so one that has been made can seem unstable, most of all where that element is among its competing phases.", "Plain r²SCAN's moments in the antiferromagnetic metals that we tested were about right where the measured ones are large, but 1 to 2 μB too high where those are about 2 μB or less. Plain r²SCAN also gives moments, small or large, to many metals that have no magnetic order."], "caution": "Some of these results are doubtful; see the notes after them.", "structure": {"cell": {"a": 3.983, "c": 14.154}, "sites": [["Rb", "2a", 0, 0, 0], ["Fe", "2c", 0, 0.5, 0.25], ["Ir", "2d", 0, 0.5, 0.75], ["As", "4e", 0, 0, 0.3473]], "relaxed_in": "r²SCAN", "starting_structure": "a calculated one from the Open Quantum Materials Database"}, "values": {"magnetic_order": "antiferromagnetic", "kind_of_order_is_decided_in_this_method": true, "net_moment_μB_per_formula_unit": 0.0, "site_moments_μB": {"Fe": [2.64, -2.64]}, "with_spin_orbit": {"sizes_of_spin_moments_μB": {"Fe": 2.63}}, "without_it_on_the_same_k_points": {"sizes_of_spin_moments_μB": {"Fe": 2.63}}, "list_of_orders": [{"order": "the ground state's order (spins opposed in all of the Fe–Fe pairs at 3.98 Å and half at 7.62 Å)", "energy_meV_per_magnetic_atom": -312}, {"order": "spins opposed in half of the Fe–Fe pairs at 3.98 Å and half at 7.62 Å", "energy_meV_per_magnetic_atom": -164}, {"order": "parallel spins", "energy_meV_per_magnetic_atom": 0}, {"order": "spins opposed in none of the Fe–Fe pairs at 3.98 Å and all at 7.62 Å", "energy_meV_per_magnetic_atom": 1.5}]}, "ground_state": {"method": "r²SCAN", "program": "dft", "energy_above_hull_meV_per_atom": 41}, "notes_on_the_results": {"notes": ["By their coarse meshes of k-points, the list's energies can be several meV off.", "Spins are opposed in all of the Fe–Fe pairs at 3.98 Å and in none at 5.63 Å. The spins form alternating (110) layers, 2.8 Å apart.", "This is the lowest state found from 14 collinear starts. The list's distances and energies, per Fe, are from rougher runs with fewer k-points, on one structure close to the final one. With the two compared states relaxed and with the full k-points, this state lies 279 meV per Fe below parallel spins."]}}